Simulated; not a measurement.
{"formula": "Ba2SnF8", "space_group": "C2/m", "property": "phonon spectrum", "method": {"name": "harmonic phonons by finite displacements in r²SCAN", "program": "Our DFT code for the forces and phonopy 4.13 for the interpolation, with our own scripts for the force constants and sums", "known_error": "In our tests of r²SCAN, 11 of 136 crystals with a measured structure had an imaginary mode, and in 7 crystals whose lowest mode was at 20i to 73i cm⁻¹, VASP's lay within 9 cm⁻¹ of it."}, "notes": ["The force constants are from frozen waves at 9 distinct wavevectors, on a superlattice that is at least 13 Å across.", "The LO–TO splitting is from Born charges and ε∞ found by perturbation theory in our DFT code with r²SCAN.", "The optical frequencies at Γ are without the shift of the longitudinal modes.", "The zone's boundary is listed only where a wave doubles the cell.", "The dispersion's lines are in the reciprocal axes of the conventional cell, and run from Γ up to the wave that doubles the primitive cell. A point with * is interpolated, which is least sure for the lowest branches, and can make a real mode imaginary. At ζ = 0 the longitudinal modes have their shift for that direction.", "A negative frequency is an imaginary one.", "Wavevectors q are in the reciprocal axes of the conventional cell.", "The values leave out spin–orbit coupling.", "The remaining notes are on the crystal's structure and ground state.", "The gap of a halide in r²SCAN is typically 25 to 35% too narrow, by our tests."], "caution": "Some of these results are doubtful; see the notes after them.", "values": {"has_imaginary_modes": true, "most_imaginary_frequency_cm-1": -20, "most_imaginary_at": "q = (0, 0, 1/2)", "highest_frequency_cm-1": 635, "optical_frequencies_at_gamma_cm-1": [71, 74, 81, 82, 90, 105, 105, 117, 124, 139, 154, 169, 178, 178, 221, 230, 231, 236, 238, 245, 253, 265, 274, 294, 438, 470, 498, 511, 581, 595], "highest_longitudinal_frequency_at_gamma_cm-1": 635, "frequencies_at_zone_boundary_cm-1": {"q = (0, 0, 1/2)": [-20, 47, 59, 75, 78, 87, 88, 104, 107, 108, 120, 143, 148, 153, 154, 175, 197, 212, 218, 243, 244, 246, 251, 251, 274, 320, 324, 430, 467, 503, 539, 585, 605], "q = (1, 0, 1/2)": [-9, 12, 59, 81, 84, 91, 95, 105, 111, 112, 114, 138, 141, 152, 153, 178, 198, 217, 221, 230, 235, 248, 258, 269, 276, 310, 318, 438, 498, 499, 513, 585, 600], "q = (1/2, 1/2, 1/2)": [7, 62, 72, 73, 76, 89, 92, 105, 105, 111, 115, 141, 144, 149, 153, 175, 198, 214, 221, 232, 241, 243, 259, 259, 276, 314, 319, 445, 480, 506, 521, 586, 602], "q = (1, 0, 0)": [20, 49, 51, 51, 63, 79, 85, 89, 98, 105, 117, 122, 149, 156, 169, 176, 179, 214, 232, 236, 238, 240, 257, 262, 272, 281, 306, 429, 480, 507, 534, 581, 608], "q = (1/2, 1/2, 0)": [44, 46, 66, 66, 72, 79, 84, 85, 88, 98, 109, 144, 149, 153, 169, 173, 177, 216, 229, 237, 242, 252, 255, 261, 272, 286, 291, 452, 473, 507, 530, 581, 606]}, "dispersion_cm-1": {"(ζ, 0, 0)": {"ζ = 0": [0, 0, 0, 71, 75, 81, 82, 90, 105, 105, 117, 139, 141, 154, 169, 178, 179, 221, 231, 236, 238, 245, 253, 265, 274, 289, 314, 438, 470, 498, 532, 581, 619], "ζ = 1/2*": [26, 41, 52, 72, 73, 78, 84, 86, 90, 97, 109, 123, 156, 157, 169, 177, 178, 217, 227, 236, 244, 251, 257, 259, 273, 281, 309, 433, 475, 503, 532, 580, 614], "ζ = 1": [20, 49, 51, 51, 63, 79, 85, 89, 98, 105, 117, 122, 149, 156, 169, 176, 179, 214, 232, 236, 238, 240, 257, 262, 272, 281, 306, 429, 480, 507, 534, 581, 608]}, "(0, ζ, 0)": {"ζ = 0": [0, 0, 0, 71, 74, 81, 82, 91, 105, 105, 124, 139, 154, 158, 169, 178, 191, 221, 230, 231, 236, 238, 253, 265, 271, 274, 294, 438, 470, 511, 548, 581, 595], "ζ = 1/2*": [14, 35, 63, 70, 73, 77, 83, 92, 92, 105, 124, 131, 150, 161, 171, 175, 177, 216, 234, 237, 238, 239, 251, 264, 271, 278, 300, 446, 470, 514, 537, 581, 600], "ζ = 1": [20, 49, 51, 51, 63, 79, 85, 89, 98, 105, 117, 122, 149, 156, 169, 176, 179, 214, 232, 236, 238, 240, 257, 262, 272, 281, 306, 429, 480, 507, 534, 581, 608]}, "(0, 0, ζ)": {"ζ = 0": [0, 0, 0, 71, 81, 82, 86, 90, 105, 105, 117, 126, 139, 154, 169, 178, 179, 221, 230, 236, 237, 245, 253, 265, 274, 292, 328, 438, 470, 498, 540, 581, 608], "ζ = 1/4": [26, 46, 48, 69, 75, 89, 91, 93, 102, 115, 116, 127, 141, 153, 162, 173, 188, 222, 226, 233, 243, 247, 248, 257, 269, 314, 326, 434, 469, 501, 539, 582, 607], "ζ = 1/2": [-20, 47, 59, 75, 78, 87, 88, 104, 107, 108, 120, 143, 148, 153, 154, 175, 197, 212, 218, 243, 244, 246, 251, 251, 274, 320, 324, 430, 467, 503, 539, 585, 605]}}, "density_of_states": {"bin_width_cm-1": 40, "percent_of_modes": [3, 12, 17, 11, 8, 10, 14, 5, 1, 0, 1, 4, 4, 3, 3, 3], "percent_imaginary": 0.2}, "mean_frequency_cm-1": null, "zero_point_energy_meV_per_atom": null, "vibrational_entropy_J_per_K_mol_atoms": null, "isochoric_heat_capacity_J_per_K_mol_atoms": null}, "structure": {"cell": {"a": 10.735, "b": 8.048, "c": 4.952, "beta": 109.13}, "sites": [["Ba", "4i", 0.3363, 0, 0.6409], ["Sn", "2a", 0, 0, 0], ["F", "4i", 0.1121, 0, 0.7611], ["F", "4i", 0.4111, 0, 0.1928], ["F", "8j", 0.1197, 0.1707, 0.2442]], "relaxed_in": "r²SCAN", "starting_structure": "a calculated one from the Alexandria database"}, "ground_state": {"method": "r²SCAN", "program": "our DFT code", "energy_above_hull_meV_per_atom": 35, "magnetic_order": "none"}, "notes_on_the_results": {"notes": ["There are imaginary modes at 2 of the 9 wavevectors that were calculated. The lowest calculated mode is 20i cm⁻¹ at q = (0, 0, 1/2). It has 99% of its kinetic energy on F. F moves furthest. So the crystal would probably distort at 0 K, unless zero-point motion prevents it. Heat can make such a structure stable, which harmonic phonons can't show.", "The sums over the modes don't count as values, since they need every mode to be real. With every imaginary mode, which is 0.2% of all, taken as a real one of the same size, the sums over the zone give a mean frequency of 228 cm⁻¹, a zero-point energy of 42.5 meV per atom, and at 298 K an entropy of 30.8 and a heat capacity of 21.9 J/(K·mol of atoms). The lowest gap in the spectrum runs from 199 to 211 cm⁻¹."]}, "run_times": {"this_property": ["Our DFT code, r²SCAN single point, 92 runs: from 11 s (11 atoms, 64 k-points) to 32 s (22 atoms, 32 k-points) on 4 vCPUs (AMD EPYC), summing to 34 min.", "Our DFT code, r²SCAN single point, 37 runs (44 atoms, 16 k-points): 14 to 29 s each on 16 vCPUs (AMD EPYC), summing to 11 min.", "Our DFT code, r²SCAN DFPT permittivity and Born charges with their ground state (11 atoms, 60 k-points, further k-points of its own for the field's response): 11 s on 16 vCPUs (AMD EPYC).", "phonopy, phonon spectrum and thermal properties from given force constants (11 atoms): 8 s on 4 vCPUs (Intel Xeon).", "phonopy, phonon density of states from given force constants (11 atoms): 3 s on 4 vCPUs (Intel Xeon).", "phonopy, phonon dispersion from given force constants (11 atoms): 1 s on 4 vCPUs (Intel Xeon).", "Together these used 5.2 vCPU-hours."]}}